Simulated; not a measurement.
{"reaction": "SiH3(NEt2) + NH3 → SiH3(NH2) + HNEt2", "what": "Exchange of NEt2 in (diethylamino)silane with NH3, in the gas", "ligands": {"NEt2": "diethylamido", "NH2": "amido"}, "about": "Each species is calculated as one uncharged molecule in vacuum, in its lowest form found, whatever its form in a real solid, liquid or vapour. Molecules are chosen to fill series, and some have never been made.", "series": ["Exchange of X in SiH3X with NH3, in the gas", "Exchange of NEt2 in Si(NEt2)Z3 with NH3, in the gas", "Exchange of NEt2 in SiH3(NEt2) with a co-reactant, in the gas"], "method": {"program": "The DFT code, in Gaussian basis sets, with all electrons and scalar relativity (X2C).", "structures": "Shapes, conformers and spins were searched with the learned potential OrbMol-v2. The lowest few of each spin were then relaxed in PBE0-D3(BJ), which also gave the harmonic vibrations. That used x2c-TZVPPall on C and H, and the energies' basis on other atoms.", "energies": "Single points on those structures, each with a search for lower electronic states, in x2c-TZVPPall (quadruple zeta from K on) with added diffuse functions, and with no counterpoise correction. Open shells are unrestricted, and so is a singlet where that lowers it. Each species has the spin that is lowest in ωB97M-V, which is the main method. ωB97M(2) is a double hybrid.", "CCSD(T)": "On restricted Hartree–Fock orbitals, in x2c-TZVPPall, plus MP2's change on going to x2c-QZVPPall with added diffuse functions. Hf to Hg instead have cc-pwCVTZ-PP and cc-pwCVQZ-PP, with core potentials. The valence is correlated, with any shells just under it, and the rest is frozen. It isn't extrapolated to a complete basis.", "thermal_terms": "An ideal gas at 1 bar, of rigid rotors with PBE0-D3(BJ)'s unscaled harmonic vibrations. The entropy of modes under about 100 cm⁻¹ is damped by Grimme's formula. Only one conformer counts, so entropies and free energies of floppy molecules are rough. All the methods share these terms, and the spin–orbit shift.", "charges_and_bond_orders": "Intrinsic charges and spin populations come from the DFT code's own form of intrinsic atomic orbitals, and bond orders are Wiberg–Mayer indices in similar orbitals.", "spin_orbit_coupling": "Only degenerate radicals' first-order lowering is counted, from their PBE0 orbitals, or for a free atom from the DFT code's built-in PBE atom."}, "check_against_measurements": "This reaction counts as unchecked, as the check had too few cases like it. On 30 measured exchange enthalpies (nearly all the mean, per ligand, of replacing all of a centre's halides, methyls or hydrides with HF or water), ωB97M-V is off by a mean of 5 kJ/mol (11%), and passes the marks that were set beforehand.", "check_of_the_search": "Of 139 random reactions that were searched again, with 2.5 times the effort and other random starts, 0 of 263 species and 2 of 32 saddles came out over 4 kJ/mol lower. The largest fall in a barrier was 41 kJ/mol (13%). The reaction enthalpies moved by a mean of 0.1 kJ/mol (0.04%). That leaves out 1 whose repeat hadn't ended.", "products_less_reactants": {"enthalpy_at_298_K_kJ_per_mol": {"ωB97M-V": -3.2, "PBE0-D3(BJ)": -2.5, "r²SCAN-D4": -4.6, "ωB97M(2)": -2.7, "CCSD(T)": -1.7}, "agreement": "The 5 values leave its sign open, as at least one is within 4 kJ/mol of zero. They span 3 kJ/mol.", "its_parts_kJ_per_mol": {"ωB97M-V electronic energy": -3.3, "spin–orbit shift": 0.0, "PBE0-D3(BJ) zero-point energy": 2.5, "heating to 298 K": -2.4}, "PBE0-D3(BJ)_entropy_at_298_K_J_per_mol_K": 16, "ωB97M-V_Gibbs_energy_at_1_bar_kJ_per_mol": {"298 K": -8, "500 K": -13, "700 K": -18}, "D3(BJ)_dispersion's_part_of_PBE0's_value_kJ_per_mol": 8.5}, "barrier": {"path": "One step, in the reactant's spin, in which one molecule of the co-reactant binds to the centre, and passes a hydrogen to the leaving ligand's donor atom. No other mechanism was searched, and one may be faster. Any complex of the two reactants isn't calculated here. Where a Lewis acid meets a base such as NH3 or H2O, the barrier from their complex can be higher by 100 kJ/mol or more.", "search": "It's the lowest found in 32 tries with the learned potential OrbMol-v2, refined in PBE0-D3(BJ). Only the potential's own saddle, which lies close by, was followed downhill to both sides.", "check_against_measurements": "This kind of step is unchecked, as the check had no such case. A check on 9 measured activation energies (of β-hydride elimination from alkyls of B, Al and Ga, and of the decay of SiH4, Si2H6 and GeH4) missed its marks, as only 5 gave a saddle in PBE0. With ωB97M-V added for such saddles, 9 of the same cases give one, and ωB97M-V is off by a mean of 10 kJ/mol (6.3%), and most on Si2H6, whose saddle lies under its products. Its changes between like molecules are 83% off, and too few are clear for a verdict.", "from_the_separate_reactants_to_the_saddle_without_tunnelling": {"enthalpy_at_298_K_kJ_per_mol": {"ωB97M-V": 105.4, "PBE0-D3(BJ)": 90.8, "r²SCAN-D4": 90.2, "ωB97M(2)": 108.6, "CCSD(T)": 108.7}, "agreement": "The 5 values agree on its sign. They span 19 kJ/mol, or 18% of ωB97M-V's.", "its_parts_kJ_per_mol": {"ωB97M-V electronic energy": 112.0, "spin–orbit shift": 0.0, "PBE0-D3(BJ) zero-point energy": -0.5, "heating to 298 K": -6.1}, "PBE0-D3(BJ)_entropy_at_298_K_J_per_mol_K": -175, "ωB97M-V_Gibbs_energy_at_1_bar_kJ_per_mol": {"298 K": 157, "500 K": 192, "700 K": 226}, "D3(BJ)_dispersion's_part_of_PBE0's_value_kJ_per_mol": -12.9}, "saddle_in_PBE0-D3(BJ)": {"imaginary_wavenumber_cm⁻¹": 1341, "breaking": [{"bond": "N–H", "length_Å": 1.328, "order": 0.41}, {"bond": "Si–N", "length_Å": 1.919, "order": 0.59}], "forming": [{"bond": "N–H", "length_Å": 1.256, "order": 0.46}, {"bond": "Si–N", "length_Å": 2.019, "order": 0.44}], "moving_hydrogen's_intrinsic_charge_e": 0.3, "centre's_intrinsic_charge_e": 0.76, "atoms_Å": "Si 0.000 0.000 0.000; H 0.802 -0.044 -1.258; H -1.321 -0.694 -0.010; H -0.522 1.437 -0.138; C 3.071 0.971 0.712; C 1.885 1.472 1.512; N 0.834 0.470 1.663; C -0.125 0.858 2.693; C -1.029 -0.281 3.121; H 2.790 0.713 -0.310; H 3.515 0.089 1.179; H 3.835 1.747 0.659; H 2.219 1.766 2.513; H 1.461 2.369 1.041; H 0.437 1.221 3.560; H -0.725 1.701 2.326; H -1.700 0.057 3.912; H -1.646 -0.641 2.296; H -0.447 -1.120 3.506; N 0.902 -1.683 0.657; H 1.145 -0.743 1.563; H 0.298 -2.457 0.899; H 1.665 -2.038 0.097"}}, "rates": {"method": "Transition-state theory for this one path, with no tunnelling or recrossing, for a free precursor molecule in 100 Pa of the co-reactant. It's capped where the step or its reverse would outrun the collisions of hard spheres 5 Å across. Where the two bind by over about 90 kJ/mol, most of the precursor can be held as their complex, and reacts more slowly than this. It's the forward rate alone, in the high-pressure limit, so a small molecule at a reactor's pressure can be far slower, and a surface far faster. The rates aren't checked against measurements, and an error of 10 kJ/mol changes one 8-fold at 300 °C. The methods share their entropies, whose error can be tenfold too, and isn't in the spread.", "200 °C": {"log10_of_the_rate_per_s": {"ωB97M-V": -10.7, "PBE0-D3(BJ)": -9.1, "r²SCAN-D4": -9.1, "ωB97M(2)": -11.1, "CCSD(T)": -11.1}, "spread_across_methods_in_powers_of_ten": 2.0, "in_ωB97M-V": {"set_by": "the saddle", "ΔH_kJ_per_mol": 106, "log10_of_the_prefactor_of_exp(−ΔH/RT)_per_s": 0.9}}, "300 °C": {"log10_of_the_rate_per_s": {"ωB97M-V": -8.6, "PBE0-D3(BJ)": -7.3, "r²SCAN-D4": -7.2, "ωB97M(2)": -8.9, "CCSD(T)": -8.9}, "spread_across_methods_in_powers_of_ten": 1.7, "in_ωB97M-V": {"set_by": "the saddle", "ΔH_kJ_per_mol": 106, "log10_of_the_prefactor_of_exp(−ΔH/RT)_per_s": 1.1}}, "400 °C": {"log10_of_the_rate_per_s": {"ωB97M-V": -7.1, "PBE0-D3(BJ)": -5.9, "r²SCAN-D4": -5.9, "ωB97M(2)": -7.3, "CCSD(T)": -7.3}, "spread_across_methods_in_powers_of_ten": 1.4, "in_ωB97M-V": {"set_by": "the saddle", "ΔH_kJ_per_mol": 107, "log10_of_the_prefactor_of_exp(−ΔH/RT)_per_s": 1.2}}}, "species": [{"species": "SiH3(NEt2)", "name": "(diethylamino)silane", "formula": "C4H13NSi", "spin": "singlet", "starts_relaxed": {"by the learned potential": 32, "by DFT, until clearly higher": 3}, "in_PBE0-D3(BJ)": {"bonds_to_the_centre": [{"ligand": "H", "count": 2, "distances_Å": {"Si–H": 1.486}, "bond_order": 0.94, "relaxed_force_constant_N_per_m": 279, "ligand's_intrinsic_charge_e": -0.14}, {"ligand": "H", "count": 1, "distances_Å": {"Si–H": 1.497}, "bond_order": 0.89, "relaxed_force_constant_N_per_m": 264, "ligand's_intrinsic_charge_e": -0.17}, {"ligand": "NEt2", "count": 1, "distances_Å": {"Si–N": 1.716}, "bond_order": 0.9, "relaxed_force_constant_N_per_m": 422, "ligand's_intrinsic_charge_e": -0.33}], "angles_degrees": {"H–Si–H": [107, 111], "H–Si–N": [108, 116]}, "centre's_charge_e": {"intrinsic": 0.78, "Bader": 2.83}, "dipole_moment_D": 1.19, "highest_filled_level_eV": -6.34, "orbital_gap_eV": 6.12, "zero_point_energy_kJ_per_mol": 431.2, "entropy_at_298_K_J_per_mol_K": 389, "strongest_harmonic_infrared_bands_[cm⁻¹,km/mol]": [[972, 349], [1232, 136], [2149, 175], [2213, 217], [3125, 86]], "atoms_Å": "Si 0.000 0.000 0.000; H 1.128 -0.502 -0.828; H -1.266 -0.701 -0.338; H -0.195 1.442 -0.351; C 2.005 1.199 2.777; C 1.722 -0.152 2.136; N 0.367 -0.321 1.645; C -0.693 -0.312 2.636; C -0.598 -1.451 3.636; H 1.388 1.362 3.662; H 1.808 2.013 2.076; H 3.050 1.262 3.088; H 2.402 -0.301 1.293; H 1.956 -0.949 2.850; H -0.728 0.644 3.178; H -1.646 -0.389 2.105; H -1.461 -1.437 4.306; H -0.575 -2.414 3.122; H 0.296 -1.376 4.257"}}, {"species": "NH3", "name": "ammonia", "formula": "H3N", "smiles": "N", "spin": "singlet"}, {"species": "SiH3(NH2)", "name": "aminosilane", "formula": "H5NSi", "spin": "singlet", "starts_relaxed": {"by the learned potential": 24, "by DFT, until clearly higher": 3}, "in_PBE0-D3(BJ)": {"bonds_to_the_centre": [{"ligand": "H", "count": 3, "distances_Å": {"Si–H": 1.485}, "bond_order": 0.94, "relaxed_force_constant_N_per_m": 283, "ligand's_intrinsic_charge_e": -0.14}, {"ligand": "NH2", "count": 1, "distances_Å": {"Si–N": 1.721}, "bond_order": 0.92, "relaxed_force_constant_N_per_m": 386, "ligand's_intrinsic_charge_e": -0.36}], "angles_degrees": {"H–Si–H": [107, 111], "H–Si–N": [108, 116]}, "centre's_charge_e": {"intrinsic": 0.81, "Bader": 2.83}, "dipole_moment_D": 1.26, "highest_filled_level_eV": -7.46, "orbital_gap_eV": 7.09, "zero_point_energy_kJ_per_mol": 131.9, "entropy_at_298_K_J_per_mol_K": 264, "strongest_harmonic_infrared_bands_[cm⁻¹,km/mol]": [[393, 173], [920, 143], [978, 249], [2172, 169], [2226, 208]], "atoms_Å": "Si 0.000 0.000 0.000; H -0.467 -1.001 -0.991; H 0.239 1.310 -0.655; H -1.098 0.192 0.994; N 1.500 -0.551 0.638; H 2.062 0.069 1.198; H 1.583 -1.497 0.972"}}, {"species": "HNEt2", "name": "diethylamine", "formula": "C4H11N", "smiles": "CCNCC", "spin": "singlet"}], "run_times": ["search over shapes, conformers and spins, with the learned potential OrbMol-v2, 4 runs (4 to 19 atoms): 11 to 100 s each on 4 vCPUs (AMD EPYC).", "PBE0-D3(BJ) relaxations and vibrations, in the DFT code (19 atoms): 48 s on 8 vCPUs (AMD EPYC).", "single points in four functionals, with PBE0's charges and bond orders, in the DFT code, 2 runs (19 to 23 atoms): 47 to 109 s each on 8 vCPUs (AMD EPYC).", "PBE0-D3(BJ) relaxations and vibrations, in the DFT code, 3 runs (4 to 16 atoms): 7 to 40 s each on 4 vCPUs (AMD EPYC).", "single points in four functionals, with PBE0's charges and bond orders, in the DFT code, 3 runs (4 to 16 atoms): 15 to 66 s each on 4 vCPUs (AMD EPYC).", "CCSD(T) in a triple-zeta basis, and MP2 in a quadruple-zeta one, in the DFT code, 3 runs (16 to 23 atoms): 30 to 469 s each on 16 vCPUs (AMD EPYC).", "CCSD(T) in a triple-zeta basis, and MP2 in a quadruple-zeta one, in the DFT code, 2 runs (4 to 7 atoms): 3 to 10 s each on 4 vCPUs (AMD EPYC).", "search for the saddle point, with the learned potential OrbMol-v2 (23 atoms): 472 s on 4 vCPUs (AMD EPYC).", "PBE0-D3(BJ) saddle search and vibrations, in the DFT code (23 atoms): 107 s on 8 vCPUs (AMD EPYC)."]}